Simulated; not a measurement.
{"formula": "MgZnTe2", "space_group": "R3m", "property": "large polarons", "method": {"name": "r²SCAN+rVV10, by Fröhlich's model and Feynman's solution of it, from the band masses, the Born charges and the vibrations at Γ, with the response to a field in r²SCAN", "program": "dft", "known_error": "In our tests on six simple semiconductors and halides, the electrons' coupling lay within 20% of the value that follows from measurements in five (listed by Devreese, arXiv:cond-mat/0004497) and was half of it in CuCl (whose measured phonon we took from memory), and holes, edges of d or f bands and compounds of Pb, Bi or Po weren't tested."}, "notes": ["Spin–orbit coupling is left out. Where an edge is made of the levels of Te, other than s levels, it can change that carrier's mass severalfold, and the other values change with the mass.", "Masses are in electron masses, at the polar phonons' energy from each band edge, and α is the Fröhlich coupling. The model leaves out short-range forces, which can trap a carrier whatever its α.", "The remaining notes are on the crystal's structure and ground state.", "The gap in r²SCAN+rVV10 is typically 20 to 30% too narrow, by our tests.", "With spin–orbit coupling a gap in r²SCAN+rVV10 is usually too narrow, so it needn't be nearer the real one than the gap without."], "caution": "The crystal's structure or ground state is in some doubt; see the notes after the results.", "values": {"electron_frohlich_coupling": 0.376, "electron_polaron_binding_meV": 11, "electron_polaron_mass_m_e": 0.15, "hole_frohlich_coupling": 0.78, "hole_polaron_binding_meV": 23, "hole_polaron_mass_m_e": 0.65, "mean_longitudinal_polar_phonon_meV": 29}, "structure": {"cell": {"a": 4.413, "c": 21.85}, "sites": [["Mg", "3a", 0, 0, 0], ["Zn", "3a", 0, 0, 0.4994], ["Te", "3a", 0, 0, 0.1277], ["Te", "3a", 0, 0, 0.6202]], "relaxed_in": "r²SCAN+rVV10", "starting_structure": "a calculated one from the Alexandria database"}, "ground_state": {"method": "r²SCAN+rVV10", "program": "dft", "energy_above_hull_meV_per_atom": 24, "magnetic_order": "none"}, "notes_on_the_results": {"notes": ["ε∞ is 6.33 and ε₀ is 8.88, and 1/ε∞ − 1/ε₀, as a mean over directions, is 0.0454. The longitudinal polar modes that screen most lie between 22 and 36 meV.", "Electrons, at Γ: the conductivity mass is 0.14, and α uses ⟨√m⟩² = 0.14. Summed over the polar modes, α is 0.38, and with a mean phonon of 29 meV the length √(ħ/2mω) is 30.1 Å. The polaron is bound by 11.0 meV, and its mass is 0.15.", "Holes, at Γ: the conductivity mass is 0.56, and α uses ⟨√m⟩² = 0.62, over 2 bands. Summed over the polar modes, α is 0.78, and with a mean phonon of 29 meV the length √(ħ/2mω) is 14.5 Å. The polaron is bound by 23.0 meV, and its mass is 0.65. With the band's anisotropy, the coupling is taken to add to the polaron's mass as α = 0.88 would in a round band. By direction and band, the masses run from about 0.12 to 4.0 or more, so one mass stands for them only roughly.", "The remaining notes are on the crystal's structure and ground state.", "Another structure of this formula, one from Alexandria in space group I-42d, lies 9 meV per atom below the crystal."]}, "run_times": {"this_property": ["r²SCAN+rVV10 finite-difference Γ-point phonons with their ground state (4 atoms, 108 k-points): 39 s on 4 vCPUs (AMD EPYC).", "r²SCAN DFPT permittivity and Born charges with their ground state (4 atoms, 108 k-points, 500-point k-mesh for the density and further k-points of its own for the field's response): 87 s on 4 vCPUs (AMD EPYC).", "r²SCAN+rVV10 single point with band energies (4 atoms, 108 k-points, bands at 56 k-points): 9 s on 4 vCPUs (AMD EPYC).", "Together these used 9.0 vCPU-minutes."]}}